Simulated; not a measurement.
{"formula": "Ba2ZnWO6", "space_group": "Fm-3m", "property": "relaxed structure and ground state", "method": {"name": "r²SCAN0", "program": "dft", "in_general": "The crystal is relaxed with density functional theory in a plane-wave PAW code, using r²SCAN0, a hybrid of r²SCAN with a quarter of exact exchange, with spin. DFT starts from a learned potential's guess (PET-MAD or PET-OMat) where that lies near the starting structure, and from the starting structure too where the guess goes far. A few collinear magnetic orders are tried wherever a moment survives, and the relaxation keeps the starting symmetry unless such an order lowers it. All this is at 0 K, for perfectly ordered crystals, without zero-point energy, spin–orbit coupling, a Hubbard U or long-range dispersion forces. Here r²SCAN relaxes each crystal first and searches its magnetic orders. r²SCAN0 then relaxes it again on a coarser k-mesh, and its energy is corrected to the usual mesh by the change that r²SCAN shows between the two. In HSE06, where we tested it, that leaves an error of about 2 meV per atom in an insulator, and up to 20 in a metal. Where both functionals give a crystal no moments and a gap of over 0.15 eV, and r²SCAN shows that the coarser mesh displaces its structure, that is corrected in the same way."}, "values": {"volume_Å3_per_atom": 13.21, "density_g_per_cm3": 7.79, "formation_energy_eV_per_atom": -2.699, "band_gap_eV": 5.65, "least_direct_gap_eV": 5.71, "magnetic_order": "none"}, "structure": {"cell": {"a": 8.084}, "sites": [["Ba", "8c", 0.25, 0.25, 0.25], ["Zn", "4a", 0, 0, 0], ["W", "4b", 0.5, 0.5, 0.5], ["O", "24e", 0.2635, 0, 0]], "relaxed_in": "r²SCAN0", "starting_structure": "a calculated one from the Materials Project", "before_relaxation": {"space_group": "Fm-3m", "cell": {"a": 8.261}, "sites": [["Ba", "8c", 0.25, 0.25, 0.25], ["Zn", "4a", 0, 0, 0], ["W", "4b", 0.5, 0.5, 0.5], ["O", "24e", 0.2623, 0, 0]]}}, "notes_on_the_results": {"notes": ["Relaxed Ba₂ZnWO₆: space group Fm-3m, 10 atoms in the primitive cell, 13.21 Å³ per atom, 7.79 g/cm³", "Neighbours: Ba has 12 O at 2.86 Å [BaO₁₂ cuboctahedron]. Zn has 6 O at 2.13 Å [ZnO₆ octahedron]. W has 6 O at 1.91 Å [WO₆ octahedron]. O has 1 W at 1.91 Å, 1 Zn at 2.13 Å (W–O–Zn 180°) and 4 Ba at 2.86 Å. The shortest Ba–Zn distance is 3.50 Å and Ba–W 3.50 Å.", "Formation energy: −2.699 eV per atom, from bcc Ba (space group Im-3m), hcp Zn (space group P6_3/mmc), bcc W (space group Im-3m) and O₂ molecules.", "Magnetism: no moments.", "r²SCAN had relaxed the crystal to 13.42 Å³ per atom.", "Band gap (r²SCAN0): 5.65 eV, indirect, from a point near k = (0.44, 0.44, 0.04) to X. The least direct gap is 5.71 eV, at X. On this structure r²SCAN's gap is 3.52 eV, and its least direct gap is 3.66 eV. Here k is in the reciprocal axes of the conventional cell."]}, "run_times": {"this_calculation": ["r²SCAN single point, 4 runs (10 atoms): from 2 s (3×3×3 k-mesh) to 14 s (4×4×4 k-mesh, spin-polarised) on 4 vCPUs, summing to 32 s.", "r²SCAN relaxation (10 atoms, 4×4×4 k-mesh, 4 steps): 7 s on 4 vCPUs (AMD EPYC).", "r²SCAN0 relaxation (10 atoms, 3×3×3 k-mesh, 4 steps): 65 s on 16 vCPUs (AMD EPYC).", "r²SCAN single point with band energies, 3 runs (10 atoms, 4×4×4 k-mesh): from 4 s (bands at 21 k-points) to 5 s (bands at 34 k-points) on 4 vCPUs (AMD EPYC), summing to 13 s.", "r²SCAN0 single point with band energies (10 atoms, 4×4×4 k-mesh, bands at 2 k-points): 14 s on 16 vCPUs (AMD EPYC).", "Together these used 25 vCPU-minutes."]}}